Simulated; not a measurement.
{"material": "amorphous Ga₀.₈Al₀.₂O₁.₅ on monolayer MoTe₂", "family": "amorphous insulators on monolayer channels", "design": {"channel": "MoTe2", "host": "Ga", "guest": "Al", "share": 0.2, "nitrogen": 0}, "what": "one periodic stack of amorphous Ga₀.₈Al₀.₂O₁.₅ and monolayer MoTe₂, with two interfaces", "formula": "Al14Ga56Mo12H8O109Te24", "method": "A stack is periodic, with one perfect trigonal prismatic sheet of 12 formula units between the two faces of a film of the insulator. The film was melted and quenched alone by the learned potential PET-MAD, with every mass set to 25 u, and four hydrogens on each face, which extra anions balance (two H₂O in an oxide). Restraints kept it within 21 Å, the anions apart, and each hydrogen on an anion near its face. That potential, with D3's dispersion, laid the sheet on the film and set the stack's height. Then r²SCAN+rVV10 relaxed its atoms for up to about eight steps at Γ, and r²SCAN at one other k-point lined up the sheet and the film's middle by the potentials at their atoms. The insulator's edges are medians over 6 cells of the glass alone, which PET-MAD quenched and r²SCAN relaxed. They are from PBE0 with 1/ε∞ of exact exchange, in one snapshot of PET-MAD's zero-point and 300 K vibrations. The sheet is cut from the 2H crystal, as r²SCAN+rVV10 relaxes that. Its edges are the free sheet's in HSE06, each moved as spin–orbit coupling moves r²SCAN's. The code is our DFT code, but for the crystal, the spin–orbit shifts and the glass's ε∞, which are VASP's.", "check_against_measurements": {"summary": "This method failed its check, against 20 barriers for holes by photoemission on MoS₂ and WS₂ of one or more layers. A change of insulator was 1.31 eV off (root mean square), where 0.5 was allowed and predicting no change gives 1.28. The values were 1.0 eV off, and the worst, one each of TiO₂ and ZnO, 2.5 eV. Three changes of channel on silica were 0.95 eV off, against 0.57. Six conduction edges by internal photoemission were from 0.4 eV too low to 1.4 eV too high. These figures are from before hydrogen was tethered to the anions in the melt. The channel's gap, which the barrier for electrons subtracts, is unchecked, as are the density, the permittivity and the bonds.", "properties": {}}, "caveats": ["The barriers rest on the dipoles of the film's faces, which the potential and the assumed amount of hydrogen set, and the standard errors leave that out. The potential feels no long-range field, and nothing keeps a film unpolarised. So a stack's barriers are for the film's middle, between faces whose own can differ by 2 eV. An insulator that is grown on a sheet may meet it quite differently, and its screening of the sheet's gap isn't included.", "A stack has a gap if r²SCAN gives it over 0.3 eV at its one k-point. The others are averaged in, and the mean is unsound if they are the majority.", "By our own rule, a cell is partly crystallised if its cations' strongest Bragg peak is over half a perfect crystal's. Glassy ones have 0.15 to 0.4 of it, and some lie between.", "The hybrid's gaps of these glasses can miss those of real films by about 2 eV either way. Silica's is 9.9 eV against a measured 8.9 (Afanas'ev and Stesmans, 2000).", "The quick quench leaves defects in some films, such as molecules of water, or silicon with under four anions."], "this_stack": {"electron_barrier_ev": -0.375, "hole_barrier_ev": 4.014, "r2scan_gap_at_one_k_point_ev": 1.003}, "mean_of_all_stacks": {"electron_barrier_ev": -0.2, "hole_barrier_ev": 3.839, "percent_with_a_gap": 93.75}, "partly_crystallised": false, "strongest_bragg_peak_of_the_cations": 0.17, "closest_pair_across_without_hydrogen": {"atoms": "Te–O", "angstrom": 2.92}, "hydrogens_on_no_anion": 0, "quench_ps": 15.6, "structure_from_learned_potential": {"lattice_angstrom": [[12.271, 0.0, 0.0], [-6.135, 10.627, 0.0], [0.0, 0.0, 26.901]], "sites_fractional": [["Mo", 0.1927, 0.7201, 0.0559], ["Te", 0.8569, 0.3835, 0.9896], ["Te", 0.8621, 0.3846, 0.1221], ["Mo", 0.3591, 0.0507, 0.0573], ["Te", 0.0252, 0.7178, 0.9894], ["Te", 0.0264, 0.7179, 0.1242], ["Mo", 0.1938, 0.2174, 0.0545], ["Te", 0.8587, 0.8833, 0.9902], ["Te", 0.8607, 0.8852, 0.1243], ["Mo", 0.3615, 0.5521, 0.0554], ["Te", 0.0242, 0.215, 0.9882], ["Te", 0.0296, 0.2216, 0.1196], ["Mo", 0.5255, 0.8832, 0.0573], ["Te", 0.1963, 0.5555, 0.9886], ["Te", 0.1937, 0.5535, 0.1203], ["Mo", 0.5266, 0.3838, 0.0565], ["Te", 0.1928, 0.0483, 0.9894], ["Te", 0.1919, 0.0516, 0.1239], ["Mo", 0.6929, 0.7174, 0.0573], ["Te", 0.361, 0.3848, 0.9885], ["Te", 0.3586, 0.3834, 0.1222], ["Mo", 0.8593, 0.0507, 0.0565], ["Te", 0.5281, 0.7193, 0.9897], ["Te", 0.5252, 0.7159, 0.124], ["Mo", 0.6916, 0.2165, 0.0572], ["Te", 0.3606, 0.8853, 0.9901], ["Te", 0.3577, 0.8833, 0.124], ["Mo", 0.8599, 0.552, 0.0566], ["Te", 0.5258, 0.2161, 0.9901], ["Te", 0.5254, 0.2173, 0.1245], ["Mo", 0.0261, 0.8839, 0.057], ["Te", 0.6926, 0.5512, 0.9901], ["Te", 0.693, 0.5501, 0.1239], ["Mo", 0.0279, 0.3863, 0.0537], ["Te", 0.691, 0.0493, 0.9908], ["Te", 0.6936, 0.0508, 0.124], ["O", 0.8472, 0.8482, 0.5206], ["O", 0.4152, 0.7677, 0.6335], ["O", 0.8567, 0.3733, 0.8603], ["Ga", 0.4776, 0.74, 0.5786], ["O", 0.7232, 0.3394, 0.6452], ["O", 0.4208, 0.6434, 0.8528], ["O", 0.0424, 0.1086, 0.522], ["O", 0.1678, 0.166, 0.2877], ["Al", 0.857, 0.5126, 0.3776], ["O", 0.8172, 0.4315, 0.525], ["O", 0.6209, 0.5231, 0.647], ["O", 0.8909, 0.0146, 0.313], ["Ga", 0.933, 0.9855, 0.3746], ["O", 0.5158, 0.2345, 0.5601], ["O", 0.9615, 0.1441, 0.2173], ["O", 0.2204, 0.6695, 0.8566], ["O", 0.1085, 0.374, 0.6998], ["Ga", 0.4893, 0.3984, 0.6762], ["Ga", 0.0778, 0.3916, 0.4752], ["O", 0.8798, 0.4023, 0.3456], ["O", 0.2459, 0.0163, 0.7205], ["O", 0.1782, 0.7102, 0.2374], ["O", 0.0935, 0.4146, 0.4057], ["Ga", 0.6222, 0.9633, 0.8431], ["O", 0.0805, 0.4918, 0.7914], ["O", 0.8031, 0.0588, 0.8802], ["O", 0.3613, 0.0063, 0.5063], ["Al", 0.6366, 0.0084, 0.6795], ["Ga", 0.2162, 0.3256, 0.2996], ["O", 0.4441, 0.826, 0.5264], ["Ga", 0.4679, 0.5729, 0.3043], ["Ga", 0.2519, 0.5207, 0.858], ["O", 0.3727, 0.6712, 0.3948], ["O", 0.7667, 0.4333, 0.4301], ["O", 0.1654, 0.5939, 0.3203], ["O", 0.4136, 0.4643, 0.4488], ["Al", 0.1077, 0.6433, 0.8096], ["Ga", 0.7595, 0.0483, 0.3106], ["O", 0.6893, 0.8771, 0.8154], ["O", 0.1458, 0.7265, 0.6602], ["Ga", 0.2311, 0.5336, 0.3664], ["O", 0.6038, 0.0617, 0.6221], ["Ga", 0.0791, 0.0567, 0.5821], ["Al", 0.8316, 0.4136, 0.5922], ["Ga", 0.7811, 0.5394, 0.489], ["O", 0.1997, 0.7496, 0.5691], ["O", 0.6368, 0.9428, 0.3556], ["Ga", 0.1898, 0.2174, 0.4909], ["Ga", 0.251, 0.9266, 0.5587], ["Ga", 0.0634, 0.6572, 0.4601], ["Ga", 0.788, 0.2774, 0.4999], ["Ga", 0.1972, 0.4774, 0.7483], ["O", 0.6542, 0.3421, 0.2773], ["O", 0.1701, 0.3563, 0.6106], ["O", 0.7269, 0.0059, 0.4604], ["Ga", 0.6617, 0.3039, 0.7114], ["O", 0.4935, 0.2679, 0.4556], ["Al", 0.3074, 0.8157, 0.6371], ["O", 0.3205, 0.435, 0.2487], ["O", 0.547, 0.4996, 0.2779], ["O", 0.5782, 0.6423, 0.7623], ["O", 0.0915, 0.9937, 0.3592], ["O", 0.6955, 0.5753, 0.54], ["O", 0.8037, 0.0225, 0.5485], ["O", 0.4035, 0.4102, 0.5805], ["Ga", 0.3559, 0.9243, 0.447], ["O", 0.126, 0.4274, 0.2171], ["Ga", 0.7297, 0.6634, 0.3826], ["O", 0.7755, 0.1031, 0.7163], ["Ga", 0.3744, 0.2533, 0.5897], ["O", 0.5566, 0.1267, 0.7082], ["Al", 0.2829, 0.4356, 0.5638], ["Ga", 0.0886, 0.007, 0.7344], ["Ga", 0.8109, 0.4612, 0.8138], ["O", 0.0237, 0.9195, 0.7922], ["O", 0.9426, 0.9892, 0.6209], ["O", 0.914, 0.2007, 0.6365], ["Ga", 0.0431, 0.6425, 0.6083], ["O", 0.3299, 0.5944, 0.5529], ["O", 0.6619, 0.1232, 0.8178], ["Ga", 0.6683, 0.0699, 0.4073], ["O", 0.665, 0.9212, 0.255], ["Ga", 0.4232, 0.0467, 0.3407], ["O", 0.9629, 0.057, 0.4341], ["O", 0.2984, 0.1811, 0.5256], ["O", 0.0628, 0.1288, 0.7058], ["O", 0.4477, 0.8796, 0.8055], ["O", 0.9964, 0.4693, 0.6067], ["O", 0.4972, 0.9246, 0.4293], ["O", 0.7621, 0.2439, 0.5685], ["O", 0.933, 0.4193, 0.2446], ["O", 0.3409, 0.3717, 0.6986], ["O", 0.8, 0.7571, 0.6224], ["Ga", 0.9695, 0.7561, 0.7804], ["O", 0.923, 0.2505, 0.4861], ["Ga", 0.2212, 0.7661, 0.3012], ["O", 0.3413, 0.0716, 0.292], ["Ga", 0.5726, 0.8797, 0.4801], ["O", 0.215, 0.1602, 0.6213], ["O", 0.1155, 0.3998, 0.8877], ["O", 0.0316, 0.8526, 0.6953], ["Ga", 0.0067, 0.0589, 0.2587], ["O", 0.331, 0.024, 0.4026], ["O", 0.6328, 0.767, 0.5647], ["O", 0.7871, 0.3459, 0.7603], ["O", 0.0582, 0.3187, 0.3082], ["Ga", 0.7728, 0.1092, 0.5956], ["Al", 0.6139, 0.4323, 0.3126], ["Ga", 0.4768, 0.8074, 0.3482], ["O", 0.7312, 0.9621, 0.6394], ["O", 0.2865, 0.4503, 0.7992], ["O", 0.1256, 0.8279, 0.3268], ["Al", 0.4307, 0.5979, 0.7893], ["O", 0.341, 0.6438, 0.7491], ["O", 0.5774, 0.7343, 0.4672], ["O", 0.049, 0.941, 0.247], ["O", 0.1982, 0.3678, 0.506], ["Ga", 0.6637, 0.5503, 0.7635], ["O", 0.5847, 0.3937, 0.7312], ["O", 0.3305, 0.9695, 0.6196], ["O", 0.8711, 0.5785, 0.6069], ["O", 0.9272, 0.2125, 0.807], ["Ga", 0.2691, 0.6866, 0.5188], ["O", 0.955, 0.6211, 0.8222], ["O", 0.7953, 0.1877, 0.2719], ["Al", 0.0274, 0.8144, 0.3773], ["Ga", 0.1006, 0.5458, 0.2523], ["Ga", 0.3911, 0.7843, 0.8621], ["Ga", 0.7965, 0.1965, 0.7702], ["O", 0.3763, 0.8744, 0.3307], ["Ga", 0.9868, 0.8446, 0.501], ["O", 0.9545, 0.678, 0.5003], ["O", 0.1051, 0.5475, 0.4942], ["Ga", 0.9687, 0.2812, 0.2451], ["Ga", 0.0003, 0.3574, 0.8394], ["Ga", 0.6798, 0.8333, 0.7524], ["Ga", 0.42, 0.3417, 0.4169], ["Ga", 0.4137, 0.8173, 0.743], ["Ga", 0.3919, 0.073, 0.6848], ["Al", 0.7335, 0.5999, 0.6036], ["Ga", 0.5933, 0.2027, 0.6107], ["O", 0.6632, 0.1881, 0.4561], ["O", 0.7585, 0.5526, 0.3441], ["O", 0.5205, 0.9014, 0.8983], ["O", 0.8266, 0.8976, 0.7167], ["O", 0.2346, 0.7655, 0.4636], ["O", 0.0849, 0.8885, 0.4422], ["Ga", 0.8941, 0.0585, 0.6774], ["O", 0.5281, 0.3481, 0.3676], ["O", 0.7274, 0.6329, 0.4497], ["O", 0.4565, 0.2311, 0.6498], ["O", 0.5772, 0.6429, 0.3657], ["Al", 0.8856, 0.0717, 0.4888], ["O", 0.5835, 0.1457, 0.3662], ["O", 0.8267, 0.1567, 0.3728], ["Al", 0.4314, 0.1721, 0.5061], ["O", 0.1297, 0.7558, 0.7649], ["Ga", 0.0381, 0.3638, 0.6381], ["Ga", 0.1951, 0.0471, 0.4131], ["Al", 0.1714, 0.8419, 0.709], ["O", 0.5702, 0.8718, 0.7176], ["Ga", 0.8623, 0.7854, 0.6848], ["O", 0.2468, 0.2108, 0.4272], ["O", 0.9918, 0.6526, 0.3983], ["Ga", 0.1727, 0.998, 0.2937], ["Ga", 0.79, 0.3337, 0.2846], ["Ga", 0.6867, 0.7061, 0.5067], ["Ga", 0.6151, 0.2791, 0.4108], ["Al", 0.7897, 0.8895, 0.5889], ["O", 0.8784, 0.8091, 0.3742], ["Ga", 0.4784, 0.6152, 0.4215], ["O", 0.4704, 0.719, 0.2917], ["O", 0.3174, 0.4525, 0.3447], ["O", 0.3403, 0.8799, 0.7016], ["O", 0.101, 0.9237, 0.5541], ["O", 0.6905, 0.4989, 0.823], ["Ga", 0.1929, 0.2699, 0.6683], ["O", 0.824, 0.669, 0.7389], ["Ga", 0.9598, 0.3103, 0.3627], ["H", 0.5878, 0.8381, 0.2649], ["H", 0.2094, 0.4327, 0.2209], ["H", 0.647, 0.9549, 0.2257], ["H", 0.3848, 0.4149, 0.2391], ["H", 0.8579, 0.1131, 0.8523], ["H", 0.8632, 0.401, 0.8947], ["H", 0.8175, 0.9881, 0.8797], ["H", 0.6867, 0.1829, 0.8448]]}, "structure_after_r2scan": {"lattice_angstrom": [[12.271, 0.0, 0.0], [-6.135, 10.627, 0.0], [0.0, 0.0, 26.901]], "sites_fractional": [["Mo", 0.1569, 0.7629, 0.0562], ["Te", 0.8221, 0.4278, 0.9894], ["Te", 0.8245, 0.4289, 0.1221], ["Mo", 0.3235, 0.0949, 0.0565], ["Te", 0.9913, 0.7633, 0.9893], ["Te", 0.9904, 0.7612, 0.124], ["Mo", 0.1551, 0.2594, 0.056], ["Te", 0.8227, 0.9262, 0.9911], ["Te", 0.8237, 0.9277, 0.1242], ["Mo", 0.3228, 0.5935, 0.0572], ["Te", 0.9867, 0.2577, 0.9892], ["Te", 0.9876, 0.2636, 0.1213], ["Mo", 0.4898, 0.9272, 0.0572], ["Te", 0.1598, 0.5974, 0.9894], ["Te", 0.1545, 0.5953, 0.1222], ["Mo", 0.4933, 0.4281, 0.0557], ["Te", 0.1566, 0.0937, 0.9895], ["Te", 0.1574, 0.0956, 0.1238], ["Mo", 0.6564, 0.7585, 0.0574], ["Te", 0.3237, 0.428, 0.9898], ["Te", 0.3246, 0.4255, 0.1217], ["Mo", 0.8207, 0.0931, 0.0569], ["Te", 0.4898, 0.759, 0.9914], ["Te", 0.4893, 0.7597, 0.1243], ["Mo", 0.656, 0.2594, 0.0564], ["Te", 0.325, 0.9283, 0.9895], ["Te", 0.3224, 0.928, 0.1239], ["Mo", 0.8238, 0.5965, 0.0558], ["Te", 0.4905, 0.26, 0.9893], ["Te", 0.491, 0.2612, 0.1235], ["Mo", 0.9916, 0.9283, 0.0571], ["Te", 0.6574, 0.5957, 0.9889], ["Te", 0.658, 0.5932, 0.124], ["Mo", 0.9907, 0.4293, 0.0546], ["Te", 0.655, 0.0924, 0.9897], ["Te", 0.6561, 0.0938, 0.1243], ["O", 0.852, 0.8366, 0.5211], ["O", 0.4153, 0.7535, 0.6329], ["O", 0.8609, 0.3647, 0.8613], ["Ga", 0.4826, 0.7291, 0.5788], ["O", 0.7277, 0.3299, 0.6447], ["O", 0.4288, 0.6399, 0.8524], ["O", 0.0477, 0.0983, 0.5223], ["O", 0.1774, 0.157, 0.2899], ["Al", 0.8658, 0.5029, 0.3772], ["O", 0.8223, 0.4218, 0.5252], ["O", 0.6274, 0.5154, 0.6475], ["O", 0.8995, 0.008, 0.3124], ["Ga", 0.9399, 0.978, 0.3743], ["O", 0.5205, 0.2234, 0.5595], ["O", 0.9855, 0.143, 0.2152], ["O", 0.2277, 0.6644, 0.8557], ["O", 0.1191, 0.3692, 0.699], ["Ga", 0.4955, 0.3873, 0.6752], ["Ga", 0.0841, 0.3817, 0.4744], ["O", 0.8921, 0.3974, 0.3436], ["O", 0.2513, 0.0069, 0.7198], ["O", 0.1881, 0.7116, 0.2387], ["O", 0.1001, 0.4063, 0.4054], ["Ga", 0.6261, 0.9588, 0.8401], ["O", 0.082, 0.4843, 0.7918], ["O", 0.8004, 0.0624, 0.8782], ["O", 0.3681, 0.9959, 0.5062], ["Al", 0.6425, 0.0035, 0.68], ["Ga", 0.2252, 0.3157, 0.302], ["O", 0.4508, 0.8157, 0.5267], ["Ga", 0.4748, 0.5612, 0.3035], ["Ga", 0.2617, 0.5162, 0.861], ["O", 0.3791, 0.6624, 0.396], ["O", 0.7758, 0.4219, 0.4299], ["O", 0.1766, 0.5867, 0.3192], ["O", 0.4248, 0.4559, 0.4506], ["Al", 0.1128, 0.6365, 0.8103], ["Ga", 0.769, 0.0436, 0.3102], ["O", 0.6977, 0.8781, 0.8116], ["O", 0.1492, 0.7177, 0.6596], ["Ga", 0.2389, 0.5259, 0.3661], ["O", 0.6089, 0.0522, 0.6215], ["Ga", 0.084, 0.0457, 0.5821], ["Al", 0.8372, 0.4034, 0.5923], ["Ga", 0.788, 0.5301, 0.4889], ["O", 0.206, 0.7399, 0.5689], ["O", 0.6464, 0.9354, 0.3554], ["Ga", 0.1938, 0.2053, 0.49], ["Ga", 0.2565, 0.917, 0.5579], ["Ga", 0.0703, 0.6472, 0.4603], ["Ga", 0.7943, 0.2684, 0.4997], ["Ga", 0.1977, 0.4665, 0.7508], ["O", 0.6653, 0.3307, 0.2796], ["O", 0.1761, 0.3456, 0.6096], ["O", 0.7346, 0.9951, 0.4598], ["Ga", 0.6683, 0.2945, 0.7115], ["O", 0.5008, 0.2598, 0.4555], ["Al", 0.3106, 0.8051, 0.6362], ["O", 0.3365, 0.4298, 0.2537], ["O", 0.5653, 0.4982, 0.2791], ["O", 0.5825, 0.6331, 0.762], ["O", 0.0976, 0.9848, 0.3605], ["O", 0.7007, 0.5646, 0.54], ["O", 0.8086, 0.0122, 0.5479], ["O", 0.4091, 0.3982, 0.5812], ["Ga", 0.3631, 0.9132, 0.4469], ["O", 0.149, 0.4308, 0.2171], ["Ga", 0.7362, 0.6539, 0.3824], ["O", 0.7828, 0.0965, 0.716], ["Ga", 0.3787, 0.2404, 0.5892], ["O", 0.5634, 0.1163, 0.7071], ["Al", 0.2898, 0.4245, 0.5629], ["Ga", 0.0946, 0.9986, 0.7332], ["Ga", 0.8164, 0.4521, 0.8145], ["O", 0.0295, 0.9113, 0.7907], ["O", 0.9471, 0.9793, 0.6205], ["O", 0.9206, 0.1927, 0.636], ["Ga", 0.0481, 0.6328, 0.6076], ["O", 0.3364, 0.5831, 0.5521], ["O", 0.6701, 0.1205, 0.8148], ["Ga", 0.6765, 0.0607, 0.4072], ["O", 0.6649, 0.9173, 0.2559], ["Ga", 0.4323, 0.0371, 0.3418], ["O", 0.9719, 0.0499, 0.4343], ["O", 0.3033, 0.1696, 0.5249], ["O", 0.0685, 0.12, 0.7044], ["O", 0.4521, 0.8708, 0.8034], ["O", 0.0021, 0.4602, 0.607], ["O", 0.5055, 0.9153, 0.4299], ["O", 0.7689, 0.2348, 0.5684], ["O", 0.9487, 0.4147, 0.2413], ["O", 0.3473, 0.3584, 0.6981], ["O", 0.805, 0.7476, 0.6222], ["Ga", 0.9736, 0.7468, 0.7812], ["O", 0.9294, 0.2412, 0.4863], ["Ga", 0.2304, 0.7591, 0.3028], ["O", 0.3495, 0.0672, 0.2955], ["Ga", 0.5804, 0.8703, 0.4804], ["O", 0.2198, 0.1491, 0.621], ["O", 0.1229, 0.3984, 0.8897], ["O", 0.0378, 0.8456, 0.6935], ["Ga", 0.018, 0.0521, 0.2582], ["O", 0.3391, 0.0147, 0.4036], ["O", 0.638, 0.7562, 0.5652], ["O", 0.7957, 0.3407, 0.7593], ["O", 0.0697, 0.3122, 0.3075], ["Ga", 0.7788, 0.0993, 0.5951], ["Al", 0.6248, 0.4234, 0.3127], ["Ga", 0.4867, 0.7984, 0.3484], ["O", 0.7371, 0.9549, 0.6391], ["O", 0.2905, 0.443, 0.8007], ["O", 0.1366, 0.821, 0.33], ["Al", 0.4348, 0.5894, 0.7898], ["O", 0.3452, 0.633, 0.7481], ["O", 0.5829, 0.7239, 0.4678], ["O", 0.0553, 0.9296, 0.2501], ["O", 0.2039, 0.3565, 0.5054], ["Ga", 0.6685, 0.541, 0.7626], ["O", 0.5904, 0.3835, 0.7303], ["O", 0.3358, 0.96, 0.6187], ["O", 0.876, 0.5683, 0.6068], ["O", 0.9475, 0.2179, 0.8025], ["Ga", 0.2755, 0.6759, 0.5186], ["O", 0.959, 0.6131, 0.8223], ["O", 0.8153, 0.185, 0.2716], ["Al", 0.0336, 0.806, 0.3782], ["Ga", 0.1152, 0.5457, 0.2485], ["Ga", 0.3973, 0.7804, 0.862], ["Ga", 0.8095, 0.1931, 0.77], ["O", 0.3861, 0.8664, 0.3323], ["Ga", 0.9919, 0.8338, 0.5011], ["O", 0.9616, 0.6679, 0.501], ["O", 0.1105, 0.5366, 0.4945], ["Ga", 0.9884, 0.2798, 0.2411], ["Ga", 0.0057, 0.3503, 0.8423], ["Ga", 0.683, 0.8234, 0.7504], ["Ga", 0.4276, 0.3341, 0.4165], ["Ga", 0.4169, 0.806, 0.7417], ["Ga", 0.3971, 0.0613, 0.6843], ["Al", 0.7393, 0.5904, 0.6035], ["Ga", 0.5982, 0.1928, 0.6103], ["O", 0.6683, 0.1768, 0.457], ["O", 0.7672, 0.5438, 0.3449], ["O", 0.5275, 0.902, 0.8954], ["O", 0.8312, 0.888, 0.7154], ["O", 0.2411, 0.7554, 0.464], ["O", 0.0923, 0.8797, 0.4432], ["Ga", 0.8986, 0.0497, 0.6771], ["O", 0.5364, 0.3398, 0.3678], ["O", 0.7355, 0.6235, 0.4498], ["O", 0.4617, 0.2196, 0.6492], ["O", 0.584, 0.6348, 0.3666], ["Al", 0.8923, 0.0637, 0.4884], ["O", 0.5917, 0.1361, 0.3673], ["O", 0.8355, 0.1504, 0.373], ["Al", 0.4375, 0.1618, 0.5052], ["O", 0.1333, 0.7471, 0.7646], ["Ga", 0.0459, 0.3555, 0.6378], ["Ga", 0.2034, 0.0375, 0.4133], ["Al", 0.1756, 0.8326, 0.7088], ["O", 0.5738, 0.8629, 0.7156], ["Ga", 0.8681, 0.776, 0.6844], ["O", 0.2545, 0.2018, 0.4268], ["O", 0.9974, 0.6438, 0.3993], ["Ga", 0.1809, 0.99, 0.2952], ["Ga", 0.806, 0.3299, 0.2808], ["Ga", 0.6915, 0.6948, 0.5066], ["Ga", 0.6223, 0.2695, 0.411], ["Al", 0.795, 0.8794, 0.5885], ["O", 0.8846, 0.801, 0.3754], ["Ga", 0.4835, 0.6048, 0.4218], ["O", 0.4763, 0.7076, 0.2926], ["O", 0.3255, 0.4424, 0.3478], ["O", 0.3443, 0.8706, 0.7005], ["O", 0.1059, 0.9129, 0.5542], ["O", 0.6947, 0.4886, 0.8217], ["Ga", 0.199, 0.2611, 0.6679], ["O", 0.8297, 0.6605, 0.7384], ["Ga", 0.9688, 0.3032, 0.3605], ["H", 0.5913, 0.831, 0.2641], ["H", 0.232, 0.4379, 0.2233], ["H", 0.6619, 0.9384, 0.2215], ["H", 0.3881, 0.401, 0.2373], ["H", 0.8618, 0.0779, 0.8526], ["H", 0.8595, 0.3893, 0.8959], ["H", 0.8058, 0.006, 0.9018], ["H", 0.692, 0.1762, 0.8432]]}, "definitions": "The barrier for holes is the channel's valence edge less the insulator's, and that for electrons is the insulator's conduction edge less the channel's. By our own rule, the glass's valence edge passes over one filled level for every 20 anions, which in oxides usually puts it 0.2 to 0.7 eV under the highest, and with nitrogen can put it further. Its conduction edge passes over up to as many empty levels that are spread over fewer than ten atoms.", "run_times": ["r²SCAN and HSE06 on the channel in our DFT code, 2 runs (3 to 12 atoms): 17 to 235 s each on 16 vCPUs (AMD EPYC, Intel Xeon).", "melt, quench and vibrations of the glass with PET-MAD, 6 runs (125 atoms): 2,249 to 2,821 s each on 4 vCPUs (AMD EPYC).", "r²SCAN relaxation of the glass in our DFT code, 6 runs (125 atoms): 115 to 425 s each on 16 vCPUs (AMD EPYC, Intel Xeon).", "levels of the glass in our DFT code, once with HSE06 and twice with dielectric-dependent PBE0, 6 runs (125 atoms): 427 to 849 s each on 16 vCPUs (AMD EPYC, Intel Xeon).", "melt and quench of the film with PET-MAD, 16 runs (187 atoms): 1,332 to 4,235 s each on 4 vCPUs (AMD EPYC, Intel Xeon).", "relaxation of the sheet on the film with PET-MAD and D3, 16 runs (223 atoms): 534 to 2,017 s each on 4 vCPUs (AMD EPYC).", "r²SCAN+rVV10 relaxation of the stack in our DFT code, 16 runs (223 atoms): 117 to 391 s each on 16 vCPUs (AMD EPYC, Intel Xeon)."]}